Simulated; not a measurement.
{"formula": "Bi2(SeO4)(TeO3)2", "space_group": "C2/c", "property": "elastic stiffness", "method": {"name": "r²SCAN, from the stresses under strains of about 1% with the atoms relaxed, at 0 K", "program": "dft", "known_error": "In our tests of r²SCAN on semiconductors and insulators without moments, the bulk modulus was typically 6% from the measured one (167 crystals), and the shear modulus 4%, mostly too high (57)."}, "notes": ["The constants are the independent ones, in Voigt's notation, with x along a and y in the plane of a and b.", "The first three moduli are a polycrystal's, as Hill's means of Reuss's and Voigt's bounds, and they give the sound speeds and the Debye temperature. The hydrostatic bulk modulus is a single crystal's, in the limit of zero pressure. The minimum conductivity is Cahill's estimate of what vibrations alone would carry in the same solid fully disordered, at high temperature, and isn't the crystal's.", "An elastically stable crystal can still have unstable vibrations.", "The values leave out spin–orbit coupling.", "The remaining notes are on the crystal's structure and ground state.", "With spin–orbit coupling a gap in r²SCAN is usually too narrow, so it needn't be nearer the real one than the gap without."], "caution": "The crystal's structure or ground state is in some doubt; see the notes after the results.", "structure": {"cell": {"a": 16.073, "b": 7.671, "c": 8.178, "beta": 112.18}, "sites": [["Bi", "8f", 0.184, 0.1519, 0.1485], ["Te", "8f", 0.1165, 0.4293, 0.4641], ["Se", "4e", 0, 0.9019, 0.25], ["O", "8f", 0.0146, 0.2195, 0.9253], ["O", "8f", 0.0916, 0.0226, 0.309], ["O", "8f", 0.1302, 0.3753, 0.2495], ["O", "8f", 0.1954, 0.2711, 0.6201], ["O", "8f", 0.2012, 0.3857, 0.0039]], "relaxed_in": "r²SCAN", "starting_structure": "a measured one from the Crystallography Open Database"}, "values": {"bulk_modulus_GPa": 36.3, "shear_modulus_GPa": 21.5, "young_modulus_GPa": 53.9, "poisson_ratio": 0.25, "elastically_stable": true, "elastic_constants_GPa": {"C11": 66.0, "C12": 22.4, "C13": 30.1, "C22": 46.4, "C23": 13.5, "C33": 101, "C44": 27.1, "C55": 28.3, "C66": 15.1, "C15": 2.2, "C25": -6.0, "C35": 5.9, "C46": -8.8}, "density_g_per_cm3": 6.49, "hydrostatic_bulk_modulus_GPa": 34.2, "bulk_modulus_bounds_GPa": [34.2, 38.4], "shear_modulus_bounds_GPa": [19.0, 24.0], "universal_anisotropy_index": 1.4, "bulk_over_shear_modulus": 1.69, "young_moduli_along_x_y_z_GPa": [49.1, 37.0, 86.3], "linear_compressibilities_along_x_y_z_per_TPa": [6.86, 16.9, 5.46], "longitudinal_sound_speed_km_per_s": 3.16, "transverse_sound_speed_km_per_s": 1.82, "mean_sound_speed_km_per_s": 2.02, "debye_temperature_K": 241, "minimum_lattice_thermal_conductivity_W_per_m_K": 0.61}, "measured": ["Measured: density 6.807 g/cm³ (calculated from unit cell, X-ray)."], "ground_state": {"method": "r²SCAN", "program": "dft", "energy_above_hull_meV_per_atom": 21, "magnetic_order": "none"}, "notes_on_the_results": {"notes": ["The remaining notes are on the crystal's structure and ground state.", "The ground state's band edges weren't searched for again with spin–orbit coupling, so its gap with that may be too wide.", "Without spin–orbit coupling, a wide gap in r²SCAN of an oxide of Bi is typically within about 10% of the measured edge of absorption."]}, "run_times": {"this_property": ["r²SCAN relaxation in a fixed cell for the elastic constants, 9 runs (30 atoms, 48 k-points): from 21 s (2 steps) to 85 s (8 steps) on 16 vCPUs (AMD EPYC), summing to 8.1 min."]}}